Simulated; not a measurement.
{"formula": "CsAlO2", "space_group": "Fd-3m", "property": "large polarons", "method": {"name": "r²SCAN, by Fröhlich's model and Feynman's solution of it, from the band masses, the Born charges and the vibrations at Γ", "program": "dft", "known_error": "In our tests on six simple semiconductors and halides, the electrons' coupling lay within 20% of the value that follows from measurements in five (listed by Devreese, arXiv:cond-mat/0004497) and was half of it in CuCl (whose measured phonon we took from memory), and holes, edges of d or f bands and compounds of Pb, Bi or Po weren't tested."}, "notes": ["Masses are in electron masses, at the polar phonons' energy from each band edge, and α is the Fröhlich coupling. The model leaves out short-range forces, which can trap a carrier whatever its α.", "The remaining notes are on the crystal's structure and ground state.", "The gap in r²SCAN is typically 20 to 30% too narrow, by our tests."], "structure": {"origin_choice": 2, "cell": {"a": 8.126}, "sites": [["Cs", "8a", 0.125, 0.125, 0.125], ["Al", "8b", 0.375, 0.375, 0.375], ["O", "16d", 0.5, 0.5, 0.5]], "relaxed_in": "r²SCAN", "starting_structure": "a measured one from the Crystallography Open Database"}, "values": {"electron_frohlich_coupling": 2.9, "electron_polaron_binding_meV": 112, "electron_polaron_mass_m_e": 0.64, "hole_frohlich_coupling": 7.35, "hole_polaron_binding_meV": null, "hole_polaron_mass_m_e": null, "mean_longitudinal_polar_phonon_meV": 37}, "ground_state": {"method": "r²SCAN", "program": "dft", "energy_above_hull_meV_per_atom": 0, "magnetic_order": "none"}, "notes_on_the_results": {"notes": ["ε∞ is 3.08 and ε₀ is 11.3, and 1/ε∞ − 1/ε₀, as a mean over directions, is 0.236. The longitudinal polar modes that screen most lie between 17 and 115 meV. One mean stands for them only roughly.", "Electrons, at Γ: the conductivity mass is 0.35, and α uses ⟨√m⟩² = 0.35. Summed over the polar modes, α is 2.90, and with a mean phonon of 37 meV the length √(ħ/2mω) is 17.0 Å. The polaron is bound by 112 meV, and its mass is 0.64.", "Holes, at L: the conductivity mass is 1.8, and α uses ⟨√m⟩² = 2.3. Summed over the polar modes, α is 7.35, and with a mean phonon of 37 meV the length √(ħ/2mω) is 6.7 Å. The polaron is bound by 322 meV, and its mass is 210. With the band's anisotropy, the coupling is taken to add to the polaron's mass as α = 10.05 would in a round band. By direction and band, the masses run from about 1.2 to 16 or more, so one mass stands for them only roughly. The polaron's binding and mass count as no value, since so strongly coupled a carrier may well trap itself and hop, which a large polaron's model doesn't describe. At 0.67 Å⁻¹ from this edge the band is still within 0.02 eV of it, where even the heaviest fitted mass would put it 0.11 eV away. So the band is flatter along that way than the model takes it to be, or has another valley there, and these carriers' values are rough."]}, "run_times": {"this_property": ["r²SCAN DFPT Γ-point phonons, permittivity and Born charges with their ground state (8 atoms, 4×4×4 k-mesh, further k-points of its own for the field's response): 41 s on 4 vCPUs (Intel Xeon Platinum 8259CL).", "r²SCAN single point with band energies, 3 runs (8 atoms, 4×4×4 k-mesh): from 6 s (bands at 49 k-points) to 6 s (bands at 16 k-points) on 4 vCPUs (Intel Xeon), summing to 18 s.", "Together these used 3.9 vCPU-minutes."]}}